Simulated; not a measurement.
{"formula": "RbGdMnSe3", "space_group": "Cmcm", "property": "electric field gradients and quadrupole couplings", "method": {"name": "r²SCAN+rVV10", "program": "dft", "known_error": "In our tests on 74 crystals, none a known magnet or with a U, 83 quadrupole couplings lay typically 10% from the measured ones, but small ones can be far off, and in four salts with nearly degenerate d orbitals Fe's Mössbauer splittings were mostly 1.6 to 3 times too large."}, "notes": ["The gradients are for atoms at rest. Vzz is the tensor's principal value of largest size. A coupling is the size of eQVzz/h, for the isotope's tabulated quadrupole moment Q (Stone, IAEA, INDC(NDS)-0833, 2021). A site's number counts its element's sites in the structure's order.", "Spin–orbit coupling is left out, which can move the gradients at and beside Gd. In our tests it moved some heavy elements' by next to nothing, and Bi's in Bi₂Se₃ by over half.", "The gradient at Gd is less sure than the known error says: in our tests on three metals, Gd's was 0.4 to 1.6 times the measured one.", "The gradients are those of the magnetic state, whose order, uneven filling of the orbitals or slight distortion can give a site a gradient or an asymmetry that the structure's symmetry forbids. Where it makes a site's atoms differ, the largest is given. An NQR line leaves out the hyperfine field of that order, which would split it.", "The remaining notes are on the crystal's structure and ground state.", "Without a U, the gap in r²SCAN+rVV10 of a compound with moments on an open d shell can be several times too narrow.", "r²SCAN+rVV10 can choose the wrong magnetic order, or give one to a crystal that really has none."], "caution": "The crystal's structure or ground state is in some doubt; see the notes after the results.", "structure": {"cell": {"a": 4.195, "b": 14.967, "c": 11.08}, "sites": [["Rb", "4c", 0, 0.2581, 0.25], ["Gd", "4a", 0, 0, 0], ["Mn", "4c", 0, 0.539, 0.25], ["Se", "4c", 0, 0.9409, 0.25], ["Se", "8f", 0, 0.374, 0.5597]], "relaxed_in": "r²SCAN+rVV10", "starting_structure": "a calculated one from the Open Quantum Materials Database"}, "values": {"sites": {"Rb": {"Vzz_1e21_V_per_m2": 1.19, "asymmetry": 0.44, "isotope": "87Rb", "quadrupole_coupling_size_MHz": 3.84, "highest_NQR_line_MHz": 1.98}, "Gd": {"Vzz_1e21_V_per_m2": 7.08, "asymmetry": 0.42, "isotope": "155Gd", "quadrupole_coupling_size_MHz": 217, "highest_NQR_line_MHz": 112}, "Mn": {"Vzz_1e21_V_per_m2": -3.29, "asymmetry": 0.12, "Vzz_axis": "along c", "isotope": "55Mn", "quadrupole_coupling_size_MHz": 26.2, "highest_NQR_line_MHz": 7.85}, "Se1": {"Vzz_1e21_V_per_m2": 5.38, "asymmetry": 0.29}, "Se2": {"Vzz_1e21_V_per_m2": 6.76, "asymmetry": 0.0}}}, "ground_state": {"method": "r²SCAN+rVV10", "program": "dft", "energy_above_hull_meV_per_atom": 0, "magnetic_order": "antiferromagnetic"}, "notes_on_the_results": {"notes": ["Among the atoms of Mn, Vzz lies along 2 different directions.", "By Löwdin's projections, Mn's d orbitals hold 5.40 electrons, and dxy + dx²−y² − (dxz + dyz)/2 − dz² is −0.03, with z along the axis of Vzz. These counts move charge from anions to cations, so they compare only between sites with like neighbours, and to about 0.03 electron. A positive imbalance makes Vzz more positive, but uneven p orbitals, which aren't counted, often outweigh it.", "The remaining notes are on the crystal's structure and ground state.", "In its magnetic order, a distortion shifts atoms by up to 0.01 Å, which is averaged out in the structure that is given."]}, "run_times": {"this_property": ["r²SCAN+rVV10 single point with electric field gradients (24 atoms, 60 k-points, spin-polarised): 3.2 min on 16 vCPUs (Intel Xeon).", "r²SCAN+rVV10 single point (24 atoms, 60 k-points, spin-polarised): 2.9 min on 16 vCPUs (Intel Xeon).", "Together these used 96 vCPU-minutes."]}}